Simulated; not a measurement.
{"formula": "Li2CaMg2Si2", "space_group": "R-3m", "property": "refractive index and optical absorption", "method": {"name": "r²SCAN by independent particles, moved to HSE06's gap, without excitons, local fields, phonons or spin–orbit coupling", "program": "dft", "known_error": "In our tests on 54 crystals with direct gaps over 1.2 eV, it missed the refractive index measured below the gap by 3% on average, while Abbe numbers were about a quarter too high, and absorption near the edge was often only half the measured."}, "caution": "The crystal's structure or ground state is in some doubt; see the notes after the results.", "values": {"refractive_index_at_long_wavelengths": 3.64, "electronic_permittivity": 13.3, "refractive_index_at_589_nm": 5.47, "refractive_index_at_589_nm_by_polarisation": {"across c": 5.4, "along c": 5.6}, "birefringence_at_long_wavelengths": 0.237, "birefringence_at_589_nm": 0.203, "abbe_number": null, "onset_of_direct_absorption_at_1_per_μm_eV": 1.64, "onset_above_band_gap_eV": 1.48, "onset_of_direct_absorption_at_10_per_μm_eV": 1.87, "direct_absorption_at_589_nm_per_μm": 24, "efficiency_of_an_ideal_solar_cell_0.5_μm_thick_by_direct_absorption_percent": 0.1}, "structure": {"cell": {"a": 4.471, "c": 23.99}, "sites": [["Li", "6c", 0, 0, 0.4155], ["Ca", "3a", 0, 0, 0], ["Mg", "6c", 0, 0, 0.1333], ["Si", "6c", 0, 0, 0.249]], "relaxed_in": "r²SCAN", "starting_structure": "a calculated one, made by putting other elements into a structure from the Materials Project or the Crystallography Open Database and relaxing it with the learned potential PET-OMat"}, "ground_state": {"method": "r²SCAN", "program": "dft", "energy_above_hull_meV_per_atom": 15, "magnetic_order": "none"}, "notes_on_the_results": {"notes": ["Every transition is moved up by 0.24 eV, which makes the least direct gap 1.33 eV, as in HSE06. The band gap in HSE06 is 0.16 eV, and without phonons nothing is absorbed between the two.", "The transition across r²SCAN's least direct gap, at Γ, is forbidden or nearly so: its Kane energy 2|p|²/m is under 0.01 eV. The first transition at that point whose mean Kane energy is 1 eV or more lies 0.36 eV higher.", "Direct absorption that is under 1 per μm, but can still matter in a thick piece, begins at the least direct gap of 1.33 eV.", "The polarisations' onsets lie close together: their spread, from where one reaches 1 per μm to where all do, is 0.01 eV.", "Up to 8 eV, the mean ε₂, smoothed by 0.1 eV, has peaks of 25 at 2.4 eV and 23 at 3.2 eV.", "Light of 589 nm lies above the direct gap, so the index there is the real part of a complex one, which we haven't tested and which can change fast with the wavelength. The mean index doesn't rise from 656 nm to 486, where it is 5.00 and 4.25, so it has no Abbe number.", "Sunlight (AM1.5G) offers 69.0 mA/cm² above the band gap of 0.16 eV, of which a film 500 nm thick on a mirror, with no reflection at its front, absorbs 26.0 by direct transitions. With only the radiative loss of a perfect absorber with that gap, a film's efficiency would be 0.1%. With so indirect a gap a real film also absorbs with a phonon's help, as silicon does, and could be far more efficient.", "The onsets share the error of HSE06's gap. In our tests on 27 semiconductors to which it gave under 1 eV, HSE06 missed the measured gap by 0.2 eV on average.", "The remaining notes are on the crystal's structure and ground state.", "In r²SCAN, a gap as narrow as this crystal's is often half the real one, or less."]}, "run_times": {"this_property": ["HSE06 single point with band energies (7 atoms, 108 k-points, bands at 1 k-point): 16 s on 16 vCPUs (Intel Xeon).", "r²SCAN single point with independent-particle optics (7 atoms, 500 k-points, 55 bands, k·p interpolation between the k-points): 63 s on 4 vCPUs (Intel Xeon).", "r²SCAN single point with independent-particle optics (7 atoms, 500 k-points, 1 k-point for the optics, 16 empty bands): 14 s on 4 vCPUs (Intel Xeon).", "Together these used 9.4 vCPU-minutes."]}}